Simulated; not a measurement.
{"formula": "RuCuZn4", "space_group": "Cmmm", "property": "orbital make-up of the electronic states", "method": {"name": "r²SCAN, with Löwdin's projections of the states", "program": "our DFT code", "known_error": "In our tests on 61 crystals, our DFT code and VASP agreed within 0.05 eV on a centre and 1 point on a share nine times in ten, but another choice of orbitals often changes a share by 10 to 60% of itself, and typically moves a centre by 0.1 eV, or by 0.3 for an early metal's d and 0.7 for a metal's p."}, "notes": ["Our DFT code projects the states on free atoms' orbitals, made orthogonal by Löwdin's method, and our own script averages over energy, so counts and shares are approximate.", "A shell's centre is the mean energy of the middle 80% of its filled states, over all its element's atoms, and its marks are the means around their 10% and 90% points. Its count includes its share of the bonds, so a formally empty shell has one too.", "In our tests against measurement (in arXiv:1505.05245 and arXiv:2007.11150), r²SCAN put the d states of Zn and Cd 1.6 to 3.2 eV too high.", "Energies are from the Fermi level, and states are counted down to −12 eV, or −17 for Zn 3d. A shell may have gaps between its marks, so its centre is a mean and needn't be a level. Weight in a distant band can pull a mark far out, and the centre too.", "Densities of states are of both spins, and are converged to about 5%, except beside narrow peaks and in dips. Those at the Fermi level are averaged over about 0.1 eV, so beside a steep edge they take in its tail."], "caution": "Some of these results are doubtful; see the notes after them.", "values": {"filled_shells": {"Ru 4d": {"electrons_per_atom": 8.2, "centre_eV": -1.93, "lower_mark_eV": -4.8, "upper_mark_eV": -0.7}, "Cu 3d": {"electrons_per_atom": 9.8, "centre_eV": -3.39, "lower_mark_eV": -4.3, "upper_mark_eV": -2.2}, "Zn 3d": {"electrons_per_atom": 10.0, "centre_eV": -7.11, "lower_mark_eV": -7.5, "upper_mark_eV": -6.6}}, "states_at_the_fermi_level_per_eV_per_atom": 0.35, "mean_states_per_eV_per_atom_in_ranges_from_the_fermi_level": {"−1.5 to 0 eV": 0.63, "−0.3 to 0 eV": 0.32, "0 to 0.3 eV": 0.34, "0 to 1.5 eV": 0.29}, "shares_at_the_fermi_level_percent": {"Ru 4d": 33, "Cu 3d": 3, "Zn 3d": 2, "the rest": 62}, "states_at_the_fermi_level_per_eV_per_atom_of_its_element": {"Ru 4d": 0.7, "Cu 3d": 0.061, "Zn 3d": 0.011}}, "structure": {"cell": {"a": 5.39, "b": 8.547, "c": 4.207}, "sites": [["Ru", "2a", 0, 0, 0], ["Cu", "2b", 0.5, 0, 0], ["Zn", "4e", 0.25, 0.25, 0], ["Zn", "4h", 0.2485, 0, 0.5]], "relaxed_in": "r²SCAN", "starting_structure": "a calculated one from the Alexandria database"}, "ground_state": {"method": "r²SCAN", "program": "our DFT code", "energy_above_hull_meV_per_atom": 106, "magnetic_order": "none"}, "notes_on_the_results": {"notes": ["Within 1.5 eV of the Fermi level the density of states, per eV and atom and averaged over about 0.1 eV, is highest (1.75) at the lower end of that range. Within 1.5 eV of the Fermi level it is lowest (0.23) at +0.75 eV.", "The rest of the states lies in shells that aren't named, such as most elements' outer s, or in no orbital, as between the atoms. At the Fermi level it is so large that the named shells are a poor description. Most metals' empty p shells aren't projected on, so their neighbours' counts and shares take in part of that weight."]}, "run_times": {"this_property": ["Our DFT code, r²SCAN single point with density of states (6 atoms, 576 k-points, 3,600-point k-mesh for the density of states): 38 s on 16 vCPUs (Intel Xeon)."]}}